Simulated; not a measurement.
{"reaction": "ZnHF → ZnF + H", "what": "Loss of H from fluorohydridozinc as a radical, in the gas", "about": "Each species is calculated as one uncharged molecule in vacuum, in its lowest form found, whatever its form in a real solid, liquid or vapour. Molecules are chosen to fill series, and some have never been made.", "series": ["Loss of X from ZnFX as a radical, in the gas", "Loss of H from ZnHZ as a radical, in the gas"], "method": {"program": "The DFT code, in Gaussian basis sets, with all electrons and scalar relativity (X2C).", "structures": "Shapes, conformers and spins were searched with the learned potential OrbMol-v2. The lowest few of each spin were then relaxed in PBE0-D3(BJ), which also gave the harmonic vibrations. That used x2c-TZVPPall on C and H, and the energies' basis on other atoms.", "energies": "Single points on those structures, each with a search for lower electronic states, in x2c-TZVPPall (quadruple zeta from K on) with added diffuse functions, and with no counterpoise correction. Open shells are unrestricted, and so is a singlet where that lowers it. Each species has the spin that is lowest in ωB97M-V, which is the main method. ωB97M(2) is a double hybrid.", "CCSD(T)": "On restricted Hartree–Fock orbitals, in x2c-TZVPPall, plus MP2's change on going to x2c-QZVPPall with added diffuse functions. Hf to Hg instead have cc-pwCVTZ-PP and cc-pwCVQZ-PP, with core potentials. The valence is correlated, with any shells just under it, and the rest is frozen. It isn't extrapolated to a complete basis.", "thermal_terms": "An ideal gas at 1 bar, of rigid rotors with PBE0-D3(BJ)'s unscaled harmonic vibrations. The entropy of modes under about 100 cm⁻¹ is damped by Grimme's formula. Only one conformer counts, so entropies and free energies of floppy molecules are rough. All the methods share these terms, and the spin–orbit shift.", "charges_and_bond_orders": "Intrinsic charges and spin populations come from the DFT code's own form of intrinsic atomic orbitals, and bond orders are Wiberg–Mayer indices in similar orbitals.", "spin_orbit_coupling": "Only degenerate radicals' first-order lowering is counted, from their PBE0 orbitals, or for a free atom from the DFT code's built-in PBE atom."}, "check_against_measurements": "On 36 measured main-group bond enthalpies (nearly all to H, halogens or alkyls, and none of them to Ga or In), ωB97M-V is off by a mean of 10 kJ/mol (3.1%), and passes the marks that were set beforehand. Its changes between like molecules are 18% off, and 40 of the 40 clear ones have the right sign. The other methods' mean errors are PBE0-D3(BJ) 4.7% on 39, r²SCAN-D4 5.4% on 39, ωB97M(2) 3.3%, CCSD(T) 3.3% on 38. Cases that the two ωB97M functionals were probably fitted to don't count for those.", "check_of_the_search": "Of 139 random reactions that were searched again, with 2.5 times the effort and other random starts, 0 of 263 species and 2 of 32 saddles came out over 4 kJ/mol lower. The largest fall in a barrier was 41 kJ/mol (13%). The reaction enthalpies moved by a mean of 0.1 kJ/mol (0.04%). That leaves out 1 whose repeat hadn't ended.", "products_less_reactants": {"enthalpy_at_298_K_kJ_per_mol": {"ωB97M-V": 343.5, "PBE0-D3(BJ)": 325.8, "r²SCAN-D4": 335.6, "ωB97M(2)": 340.9, "CCSD(T)": 348.2}, "agreement": "The 5 values agree on its sign. They span 22 kJ/mol, or 7% of ωB97M-V's.", "its_parts_kJ_per_mol": {"ωB97M-V electronic energy": 357.1, "spin–orbit shift": 0.0, "PBE0-D3(BJ) zero-point energy": -18.7, "heating to 298 K": 5.1}, "PBE0-D3(BJ)_entropy_at_298_K_J_per_mol_K": 115, "ωB97M-V_Gibbs_energy_at_1_bar_kJ_per_mol": {"298 K": 309, "500 K": 286, "700 K": 262}, "D3(BJ)_dispersion's_part_of_PBE0's_value_kJ_per_mol": 0.7}, "the_broken_bond_in_PBE0-D3(BJ)": {"ligand": "H", "distances_Å": {"Zn–H": 1.488}, "bond_order": 0.72, "relaxed_force_constant_N_per_m": 251, "ligand's_intrinsic_charge_e": -0.42, "ligand's_Bader_charge_e": -0.27, "electronic_energy_to_part_the_unrelaxed_fragments_kJ_per_mol": 340, "their_relaxation_afterwards_kJ_per_mol": {"the rest": -2, "the ligand": 0}}, "ceilings_on_the_rate": {"method": "A rough ceiling, as no path was searched: the equilibrium constant, times the rate at which the two products would rejoin if every collision of hard spheres 5 Å across did so, and at most kT/h. A barrier to rejoining, a change of spin or the need to line up makes the real rate lower, perhaps by powers of ten. It's the forward rate alone, in the high-pressure limit, so a small molecule at a reactor's pressure can be far slower, and a surface far faster. The rates aren't checked against measurements, and an error of 10 kJ/mol changes one 8-fold at 300 °C. The methods share their entropies, whose error can be tenfold too, and isn't in the spread.", "200 °C": {"log10_of_the_rate_per_s": {"ωB97M-V": -21.3, "PBE0-D3(BJ)": -19.3, "r²SCAN-D4": -20.4, "ωB97M(2)": -21.0, "CCSD(T)": -21.8}, "spread_across_methods_in_powers_of_ten": 2.5, "in_ωB97M-V": {"set_by": "the products' parting", "ΔH_kJ_per_mol": 345, "log10_of_the_prefactor_of_exp(−ΔH/RT)_per_s": 16.8}}, "300 °C": {"log10_of_the_rate_per_s": {"ωB97M-V": -14.7, "PBE0-D3(BJ)": -13.1, "r²SCAN-D4": -14.0, "ωB97M(2)": -14.5, "CCSD(T)": -15.1}, "spread_across_methods_in_powers_of_ten": 2.0, "in_ωB97M-V": {"set_by": "the products' parting", "ΔH_kJ_per_mol": 346, "log10_of_the_prefactor_of_exp(−ΔH/RT)_per_s": 16.8}}, "400 °C": {"log10_of_the_rate_per_s": {"ωB97M-V": -10.0, "PBE0-D3(BJ)": -8.7, "r²SCAN-D4": -9.4, "ωB97M(2)": -9.8, "CCSD(T)": -10.4}, "spread_across_methods_in_powers_of_ten": 1.7, "in_ωB97M-V": {"set_by": "the products' parting", "ΔH_kJ_per_mol": 346, "log10_of_the_prefactor_of_exp(−ΔH/RT)_per_s": 16.8}}}, "species": [{"species": "ZnHF", "name": "fluorohydridozinc", "formula": "HFZn", "spin": "singlet", "starts_relaxed": {"by the learned potential": 8, "by DFT, until clearly higher": 3}, "in_PBE0-D3(BJ)": {"bonds_to_the_centre": [{"ligand": "H", "count": 1, "distances_Å": {"Zn–H": 1.488}, "bond_order": 0.72, "relaxed_force_constant_N_per_m": 251, "ligand's_intrinsic_charge_e": -0.42}, {"ligand": "F", "count": 1, "distances_Å": {"Zn–F": 1.737}, "bond_order": 0.3, "relaxed_force_constant_N_per_m": 399, "ligand's_intrinsic_charge_e": -0.81}], "angles_degrees": {"F–Zn–H": [180]}, "centre's_charge_e": {"intrinsic": 1.24, "Bader": 1.0}, "dipole_moment_D": 2.14, "highest_filled_level_eV": -9.77, "orbital_gap_eV": 9.16, "zero_point_energy_kJ_per_mol": 22.3, "entropy_at_298_K_J_per_mol_K": 233, "strongest_harmonic_infrared_bands_[cm⁻¹,km/mol]": [[490, 158], [677, 65], [2071, 47]], "atoms_Å": "Zn 0.000 0.000 0.000; H -0.849 -1.184 -0.306; F 0.991 1.381 0.357"}}, {"species": "ZnF", "name": "zinc monofluoride", "formula": "FZn", "spin": "doublet", "⟨S²⟩_in_ωB97M-V": 0.752, "starts_relaxed": {"by the learned potential": 8, "by DFT, until clearly higher": 1}, "in_PBE0-D3(BJ)": {"bonds_to_the_centre": [{"ligand": "F", "count": 1, "distances_Å": {"Zn–F": 1.776}, "bond_order": 0.37, "relaxed_force_constant_N_per_m": 321, "ligand's_intrinsic_charge_e": -0.84}], "centre's_charge_e": {"intrinsic": 0.84, "Bader": 0.71}, "centre's_intrinsic_spin_population": 0.84, "dipole_moment_D": 2.98, "highest_filled_level_eV": -6.91, "orbital_gap_eV": 3.27, "zero_point_energy_kJ_per_mol": 3.6, "entropy_at_298_K_J_per_mol_K": 233, "strongest_harmonic_infrared_bands_[cm⁻¹,km/mol]": [[608, 75]], "atoms_Å": "Zn 0.000 0.000 0.000; F -0.025 0.589 1.675"}}, {"species": "H", "name": "hydrogen atom", "formula": "H", "smiles": "[H]", "spin": "doublet", "⟨S²⟩_in_ωB97M-V": 0.75}], "run_times": ["search over shapes, conformers and spins, with the learned potential OrbMol-v2, 2 runs (2 to 3 atoms): 8 to 9 s each on 4 vCPUs (AMD EPYC).", "PBE0-D3(BJ) relaxations and vibrations, in the DFT code, 3 runs (1 to 3 atoms): 4 to 49 s each on 4 vCPUs (AMD EPYC, Intel Xeon).", "single points in four functionals, with PBE0's charges and bond orders, in the DFT code, 3 runs (1 to 3 atoms): 7 to 33 s each on 4 vCPUs (AMD EPYC, Intel Xeon).", "CCSD(T) in a triple-zeta basis, and MP2 in a quadruple-zeta one, in the DFT code, 3 runs (1 to 3 atoms): 2 to 10 s each on 4 vCPUs (AMD EPYC).", "PBE0-D3(BJ) single points of the two unrelaxed fragments, in the DFT code (2 atoms): 5 s on 4 vCPUs (AMD EPYC)."]}